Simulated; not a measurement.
{"formula": "Na2LiMnF6", "space_group": "P2_1/c", "property": "electric field gradients and quadrupole couplings", "method": {"name": "r²SCAN+U (U = 1.7 eV on Mn)", "program": "dft", "known_error": "In our tests on 74 crystals, none a known magnet or with a U, 83 quadrupole couplings lay typically 10% from the measured ones, but small ones can be far off, and in four salts with nearly degenerate d orbitals Fe's Mössbauer splittings were mostly 1.6 to 3 times too large."}, "notes": ["The gradients are for atoms at rest. Vzz is the tensor's principal value of largest size. A coupling is the size of eQVzz/h, for the isotope's tabulated quadrupole moment Q (Stone, IAEA, INDC(NDS)-0833, 2021). A site's number counts its element's sites in the structure's order.", "The gradients are those of the magnetic state, whose order, uneven filling of the orbitals or slight distortion can give a site a gradient or an asymmetry that the structure's symmetry forbids. Where it makes a site's atoms differ, the largest is given. An NQR line leaves out the hyperfine field of that order, which would split it.", "The remaining notes are on the crystal's structure and ground state.", "In our tests on five chlorides and bromides, the gap in r²SCAN with a U was up to 1.5 eV too narrow. We have tested no fluoride, whose gap may be several eV too narrow.", "r²SCAN+U can choose the wrong magnetic order, or give one to a crystal that really has none."], "caution": "The crystal's structure or ground state is in some doubt; see the notes after the results.", "structure": {"cell": {"a": 5.387, "b": 5.475, "c": 9.102, "beta": 124.03}, "sites": [["Na", "4e", 0.2196, 0.0551, 0.7407], ["Li", "2a", 0, 0, 0], ["Mn", "2d", 0.5, 0, 0.5], ["F", "4e", 0.1409, 0.213, 0.4486], ["F", "4e", 0.2618, 0.7202, 0.4451], ["F", "4e", 0.365, 0.0361, 0.2628]], "relaxed_in": "r²SCAN+U (U = 1.7 eV on Mn)", "starting_structure": "a calculated one from the Open Quantum Materials Database"}, "values": {"sites": {"Na": {"Vzz_1e21_V_per_m2": -0.6, "asymmetry": 0.24, "Vzz_axis": "at 35° to its shortest bond (to F)", "isotope": "23Na", "quadrupole_coupling_size_MHz": 1.5, "highest_NQR_line_MHz": 0.758}, "Li": {"Vzz_1e21_V_per_m2": -0.188, "asymmetry": 0.34, "isotope": "7Li", "quadrupole_coupling_size_MHz": 0.182, "highest_NQR_line_MHz": 0.093}, "Mn": {"Vzz_1e21_V_per_m2": -9.15, "asymmetry": 0.13, "isotope": "55Mn", "quadrupole_coupling_size_MHz": 73.0, "highest_NQR_line_MHz": 21.8}, "F1": {"Vzz_1e21_V_per_m2": 4.02, "asymmetry": 0.23}, "F2": {"Vzz_1e21_V_per_m2": 9.53, "asymmetry": 0.11}, "F3": {"Vzz_1e21_V_per_m2": 9.47, "asymmetry": 0.19}}}, "ground_state": {"method": "r²SCAN+U", "program": "dft", "energy_above_hull_meV_per_atom": 12, "magnetic_order": "ferromagnetic", "kind_of_order_is_decided_in_this_method": false}, "notes_on_the_results": {"notes": ["The remaining notes are on the crystal's structure and ground state.", "The magnetic order is undecided, since the lowest states are too close to rank with confidence.", "The gap depends on the order: in r²SCAN+U and on the same k-points, another state, with opposed spins and no net moment, has a gap that is 0.09 eV wider.", "The electrons with a U may settle in several states, and this is the lowest that a search found in this cell."]}, "run_times": {"this_property": ["r²SCAN+U single point with electric field gradients (20 atoms, 192 k-points, spin-polarised): 54 s on 16 vCPUs (Intel Xeon)."]}}